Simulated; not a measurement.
{"formula": "C14H20O2", "space_group": "P-1", "property": "relaxed structure and formation energy", "method": {"name": "r²SCAN+rVV10", "program": "dft", "known_error": "On molecular and organic crystals with hydrogen in our tests, none with a Hubbard U, it put 14 formation energies 0.1 eV per atom below their measured enthalpies, and made volumes 5% too small, on average. Its competing phases and elements may have used any of our builds. Put on one zero, their energies agreed within 0.13 meV per atom in nine of ten, but about one magnetic run in fifty ended in another state."}, "notes": ["DFT took every step of the relaxation. No distortion of lower symmetry was looked for, except any that an order of spins or orbitals brings, so the crystal may be unstable against one.", "The hull is built from a list of measured and predicted phases of these elements, in the same method. Most of those were relaxed by a learned potential and then loosely by DFT, which in a few left the potential's cell as it was.", "The formation energy leaves out zero-point energy, which matters with so much hydrogen.", "The cohesive energy is relative to free atoms, and not to free molecules.", "An organic compound can lie far above the hull and still keep, since its bonds change only over high barriers.", "The groups are judged by their atoms' distances, and leave out bonds to metals.", "A label such as C1 counts that element's sites, in the structure's order.", "The formation energy is relative to graphite, H₂ molecules and O₂ molecules.", "Our list of phases has no other structure of this formula, so none was compared.", "In a crystal of molecules, the gap in r²SCAN+rVV10 was typically 35 to 45% narrower than by G₀W₀ in our tests."], "caution": "Some of these results are doubtful; see the notes after them.", "values": {"formation_energy_eV_per_atom": -0.234, "energy_above_hull_meV_per_atom": 87, "cohesive_energy_eV_per_atom": 4.69, "band_gap_eV": 3.67, "gap_is_direct": true, "least_direct_gap_eV": 3.67, "density_g_per_cm3": 1.23, "volume_Å3_per_atom": 8.23, "magnetic_order": "none", "covalent_groups_of_non_metals_per_formula_unit": {"C14H20O2": 1}, "dimensions_of_bonding": 0, "is_polar": false, "nearest_neighbours_Å": {"H–O": 1.02, "C–H": 1.08, "C–O": 1.24, "C–C": 1.38}, "neighbours": {"C1, C2, C4 and C5": "1 H at 1.08 to 1.09 Å and 2 C at 1.38 to 1.40 Å (C–C–C 120 to 121°)", "C3 and C8": "3 C at 1.40 to 1.50 Å", "C6, C7, C9, C12, C13 and C14": "2 H at 1.09 to 1.10 Å (106° apart) and 2 C at 1.50 to 1.53 Å (C–C–C 112 to 114°)", "C10": "2 O at 1.24 and 1.31 Å (123° apart) and 1 C at 1.47 Å", "C11": "3 H at 1.09 Å and 1 C at 1.52 Å", "H1, H2, H3, H4, H5, H6, H7, H8, H9, H10, H11, H12, H13, H15, H16, H17, H18, H19 and H20": "1 C at 1.08 to 1.10 Å", "H14": "1 O at 1.02 Å, facing 1 O at 1.57 Å (O–H···O 176°)", "O1": "1 C at 1.24 Å", "O2": "1 H at 1.02 Å and 1 C at 1.31 Å"}, "lowest_mixture_of_other_formulas": [{"formula": "CH4", "space_group": "I-43m", "share_of_atoms": 0.556, "formation_energy_eV_per_atom": -0.258, "structure_is_from": "the Materials Project"}, {"formula": "C", "share_of_atoms": 0.278}, {"formula": "H2O", "space_group": "R-3", "share_of_atoms": 0.167, "formation_energy_eV_per_atom": -1.067, "structure_is_from": "the Materials Project"}], "energy_above_that_mixture_meV_per_atom": 87}, "structure": {"cell": {"a": 4.756, "b": 11.831, "c": 11.608, "alpha": 67.81, "beta": 78.7, "gamma": 87.55}, "sites": [["C", "2i", 0.0322, 0.285, 0.3736], ["C", "2i", 0.0225, 0.5037, 0.7535], ["C", "2i", 0.0864, 0.4086, 0.3452], ["C", "2i", 0.1278, 0.7498, 0.6959], ["C", "2i", 0.1796, 0.5395, 0.8234], ["C", "2i", 0.2069, 0.9419, 0.2906], ["C", "2i", 0.2188, 0.8543, 0.1217], ["C", "2i", 0.2353, 0.6629, 0.796], ["C", "2i", 0.2243, 0.7644, 0.9542], ["C", "2i", 0.2605, 0.4488, 0.4156], ["C", "2i", 0.3725, 0.9645, 0.3798], ["C", "2i", 0.3864, 0.8811, 0.2079], ["C", "2i", 0.3936, 0.7914, 0.04], ["C", "2i", 0.4031, 0.7009, 0.8729], ["H", "2i", 0.0176, 0.592, 0.2263], ["H", "2i", 0.1172, 0.2169, 0.45], ["H", "2i", 0.0139, 0.8845, 0.3444], ["H", "2i", 0.0277, 0.7973, 0.1799], ["H", "2i", 0.1316, 1.0287, 0.2295], ["H", "2i", 0.0329, 0.7077, 1.0115], ["H", "2i", 0.1389, 0.9399, 0.0603], ["H", "2i", 0.1459, 0.8499, 0.8923], ["H", "2i", 0.1698, 0.8461, 0.6721], ["H", "2i", 0.2638, 0.471, 0.9001], ["H", "2i", 0.2453, 1.0101, 0.4378], ["H", "2i", 0.4151, 0.1517, 0.0181], ["H", "2i", 0.4182, 0.2373, 0.1902], ["H", "2i", 0.4915, 0.3957, 0.5429], ["H", "2i", 0.5012, 0.3797, 0.0659], ["H", "2i", 0.4434, 0.8786, 0.4436], ["H", "2i", 0.4242, 0.0603, 0.8495], ["H", "2i", 0.5279, 0.2942, 0.8979], ["H", "2i", 0.5638, 0.0222, 0.3257], ["H", "2i", 0.5327, 0.2044, 0.7314], ["O", "2i", 0.3049, 0.5582, 0.3919], ["O", "2i", 0.3646, 0.3603, 0.5031]], "relaxed_in": "r²SCAN+rVV10", "before_relaxation": {"source": "a measured one from the Crystallography Open Database", "space_group": "P-1", "cell": {"a": 4.848, "b": 11.79, "c": 12.159, "alpha": 72.06, "beta": 84.77, "gamma": 84.19}, "sites": [["C", "2i", 0.0049, 0.2958, 0.3731], ["C", "2i", 0.0128, 0.5114, 0.7605], ["C", "2i", 0.0808, 0.4109, 0.3398], ["C", "2i", 0.1587, 0.741, 0.6943], ["C", "2i", 0.1749, 0.5505, 0.8279], ["C", "2i", 0.2145, 0.9242, 0.2939], ["C", "2i", 0.2385, 0.8475, 0.1217], ["C", "2i", 0.2522, 0.6658, 0.796], ["C", "2i", 0.2541, 0.7601, 0.9538], ["C", "2i", 0.2593, 0.4521, 0.4095], ["C", "2i", 0.3651, 0.953, 0.383], ["C", "2i", 0.3965, 0.8757, 0.21], ["C", "2i", 0.4165, 0.7933, 0.0385], ["C", "2i", 0.4233, 0.705, 0.872], ["H", "2i", 0.0321, 0.5678, 0.2162], ["H", "2i", 0.0645, 0.2421, 0.4419], ["H", "2i", 0.0821, 0.8662, 0.3335], ["H", "2i", 0.1008, 0.7924, 0.1622], ["H", "2i", 0.1099, 0.9963, 0.2508], ["H", "2i", 0.1201, 0.7046, 0.9976], ["H", "2i", 0.14, 0.9206, 0.0771], ["H", "2i", 0.1506, 0.8315, 0.9089], ["H", "2i", 0.2071, 0.8197, 0.6698], ["H", "2i", 0.2332, 0.497, 0.897], ["H", "2i", 0.2336, 0.9834, 0.433], ["H", "2i", 0.4517, 0.15, 0.0049], ["H", "2i", 0.4524, 0.2375, 0.1764], ["H", "2i", 0.4621, 0.4051, 0.5364], ["H", "2i", 0.4634, 0.3636, 0.0838], ["H", "2i", 0.4652, 0.8818, 0.428], ["H", "2i", 0.4715, 0.0664, 0.8302], ["H", "2i", 0.4782, 0.2778, 0.917], ["H", "2i", 0.4931, 0.0121, 0.3451], ["H", "2i", 0.4989, 0.1966, 0.7473], ["O", "2i", 0.3284, 0.5571, 0.3762], ["O", "2i", 0.3367, 0.3757, 0.5023]]}}, "measured": ["Measured at 295 K: a = 4.848 Å, b = 11.790 Å, c = 12.159 Å, α = 72.06°, β = 84.77° and γ = 84.19° (Blake et al., Acta Crystallographica C, 1995; COD 2004300). The relaxed volume is 9.7% smaller. In the measured cell, the relaxed fractional coordinates put every atom but H within 0.22 Å of its measured place, and every H within 0.45 Å. A measured place of H is often rough, above all where it was found with X-rays, which hardly see H and put it too near the atom that it is bonded to."], "notes_on_the_results": {"notes": ["Its volume ends 10% smaller than in the measured structure from which it began. The calculation leaves out thermal and zero-point expansion.", "The strongest bonds, judged by their lengths, form separate C₁₄H₂₀O₂ groups, and the shortest contact between those is H–O at 1.57 Å. Between atoms other than H it is O–O at 2.58 Å.", "Started from a learned potential's guess instead, DFT ends with 70 of the 72 atoms over 0.15 Å from the places that are given, by up to 0.93 Å for H, in a cell that is strained by up to 12%. That is 49 meV lower for all 72 atoms together, though on another k-mesh.", "No moments survive from a start with parallel spins.", "The band gap is direct, at the zone-boundary point k = (0.5, 0.5, 0.5). Here k is in the reciprocal axes of the conventional cell."]}, "run_times": {"relaxation_and_ground_state": ["The learned potential PET-MAD, first guess at the structure, which DFT may not use (72 atoms): 53 s on 4 vCPUs (AMD EPYC).", "r²SCAN+rVV10 single point, 2 runs (72 atoms, 16 k-points, spin-polarised): 14 to 15 s each on 16 vCPUs (AMD EPYC).", "r²SCAN+rVV10 relaxation, 7 runs (72 atoms): from 13 s (16 k-points, 2 steps) to 55 s (16 k-points, 16 steps) on 16 vCPUs, summing to 3.3 min.", "r²SCAN+rVV10 single point with band energies, 3 runs (72 atoms, 20 k-points): from 13 s (bands at 15 k-points) to 25 s (bands at 81 k-points) on 16 vCPUs (AMD EPYC), summing to 57 s.", "Together these used 79 vCPU-minutes."]}}